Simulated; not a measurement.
{"formula": "Sr2Ti3O8", "space_group": "C2/m", "property": "infrared spectrum", "method": {"name": "r²SCAN, from the harmonic vibrations at Γ and the Born charges", "program": "dft", "known_error": "In our tests of r²SCAN on 200 measured infrared and Raman lines of 41 crystals, half of the frequencies were within 1.6% and nine in ten within 7%, soft ones worst, but no intensity was compared with a measurement."}, "notes": ["By symmetry, the optical modes are 10Ag + 8Bg, seen in Raman spectra alone; and 7Au + 11Bu, seen in infrared spectra alone.", "Only a few kinds of bond are examined in naming a mode's motion, so it may also stretch others.", "The lines are at their harmonic, transverse frequencies. Stability away from Γ wasn't calculated. Intensities are areas, averaged over directions and for a mole of the formula as it's written. A relative one has the largest as 100, and is null where symmetry forbids the line. Brackets give the direction of the field that is absorbed. Only the main shares of the kinetic energy are given.", "The remaining notes are on the crystal's structure and ground state.", "In a wide-gap oxide of Ti, V, Nb, Ta, Mo or W, the gap in r²SCAN is typically 0 to 15% below the measured edge of absorption, by our tests."], "caution": "Some of these results are doubtful; see the notes after them.", "values": {"infrared_active_lines": 18, "strongest_line_cm-1": 186, "its_intensity_km_per_mol": 3021, "total_intensity_km_per_mol": 16533, "highest_polar_longitudinal_frequency_cm-1": 744, "lines": [{"frequency_cm-1": 48, "symmetry": "Bg", "relative_intensity": null, "raman_active": true, "kinetic_energy": "Ti 84%", "motion": "stretches Ti–O"}, {"frequency_cm-1": 69, "symmetry": "Au (∥ b)", "relative_intensity": 84, "raman_active": false, "kinetic_energy": "Ti 65%, O 31%", "motion": "stretches Ti–O"}, {"frequency_cm-1": 106, "symmetry": "Bu (⊥ b)", "relative_intensity": 18, "raman_active": false, "kinetic_energy": "Ti 87%"}, {"frequency_cm-1": 143, "symmetry": "Bg", "relative_intensity": null, "raman_active": true, "kinetic_energy": "Sr 77%"}, {"frequency_cm-1": 147, "symmetry": "Ag", "relative_intensity": null, "raman_active": true, "kinetic_energy": "Sr 98%"}, {"frequency_cm-1": 153, "symmetry": "Au (∥ b)", "relative_intensity": 28, "raman_active": false, "kinetic_energy": "Sr 52%, O 38%"}, {"frequency_cm-1": 155, "symmetry": "Ag", "relative_intensity": null, "raman_active": true, "kinetic_energy": "Sr 98%"}, {"frequency_cm-1": 165, "symmetry": "Bu (⊥ b)", "relative_intensity": 3, "raman_active": false, "kinetic_energy": "Sr 51%, Ti 38%"}, {"frequency_cm-1": 186, "symmetry": "Bu (⊥ b)", "relative_intensity": 100, "raman_active": false, "kinetic_energy": "O 54%, Sr 25%, Ti 22%", "motion": "stretches Ti–O"}, {"frequency_cm-1": 198, "symmetry": "Bu (⊥ b)", "relative_intensity": 80, "raman_active": false, "kinetic_energy": "O 51%, Sr 28%, Ti 21%"}, {"frequency_cm-1": 223, "symmetry": "Bg", "relative_intensity": null, "raman_active": true, "kinetic_energy": "O 82%"}, {"frequency_cm-1": 250, "symmetry": "Ag", "relative_intensity": null, "raman_active": true, "kinetic_energy": "O 99%"}, {"frequency_cm-1": 285, "symmetry": "Au (∥ b)", "relative_intensity": 59, "raman_active": false, "kinetic_energy": "Ti 65%, O 33%"}, {"frequency_cm-1": 307, "symmetry": "Bg", "relative_intensity": null, "raman_active": true, "kinetic_energy": "Ti 62%, O 30%"}, {"frequency_cm-1": 308, "symmetry": "Bu (⊥ b)", "relative_intensity": 2, "raman_active": false, "kinetic_energy": "O 94%"}, {"frequency_cm-1": 309, "symmetry": "Au (∥ b)", "relative_intensity": 31, "raman_active": false, "kinetic_energy": "O 91%"}, {"frequency_cm-1": 337, "symmetry": "Bu (⊥ b)", "relative_intensity": 6, "raman_active": false, "kinetic_energy": "O 79%, Ti 16%"}, {"frequency_cm-1": 362, "symmetry": "Bg", "relative_intensity": null, "raman_active": true, "kinetic_energy": "O 77%, Ti 23%"}, {"frequency_cm-1": 369, "symmetry": "Ag", "relative_intensity": null, "raman_active": true, "kinetic_energy": "O 93%", "motion": "stretches Ti–O"}, {"frequency_cm-1": 381, "symmetry": "Bg", "relative_intensity": null, "raman_active": true, "kinetic_energy": "O 96%", "motion": "stretches Ti–O"}, {"frequency_cm-1": 393, "symmetry": "Ag", "relative_intensity": null, "raman_active": true, "kinetic_energy": "O 69%, Ti 30%"}, {"frequency_cm-1": 421, "symmetry": "Bg", "relative_intensity": null, "raman_active": true, "kinetic_energy": "O 95%", "motion": "stretches Ti–O"}, {"frequency_cm-1": 422, "symmetry": "Au (∥ b)", "relative_intensity": 17, "raman_active": false, "kinetic_energy": "O 93%", "motion": "stretches Ti–O"}, {"frequency_cm-1": 422, "symmetry": "Bu (⊥ b)", "relative_intensity": 9, "raman_active": false, "kinetic_energy": "Ti 58%, O 41%"}, {"frequency_cm-1": 438, "symmetry": "Ag", "relative_intensity": null, "raman_active": true, "kinetic_energy": "O 64%, Ti 35%"}, {"frequency_cm-1": 471, "symmetry": "Bu (⊥ b)", "relative_intensity": 11, "raman_active": false, "kinetic_energy": "O 97%"}, {"frequency_cm-1": 510, "symmetry": "Au (∥ b)", "relative_intensity": 6, "raman_active": false, "kinetic_energy": "O 89%", "motion": "stretches Ti–O"}, {"frequency_cm-1": 531, "symmetry": "Bu (⊥ b)", "relative_intensity": 37, "raman_active": false, "kinetic_energy": "O 54%, Ti 45%", "motion": "stretches Ti–O"}, {"frequency_cm-1": 537, "symmetry": "Ag", "relative_intensity": null, "raman_active": true, "kinetic_energy": "O 89%"}, {"frequency_cm-1": 551, "symmetry": "Bg", "relative_intensity": null, "raman_active": true, "kinetic_energy": "O 92%", "motion": "stretches Ti–O"}, {"frequency_cm-1": 586, "symmetry": "Ag", "relative_intensity": null, "raman_active": true, "kinetic_energy": "O 88%", "motion": "stretches Ti–O"}, {"frequency_cm-1": 588, "symmetry": "Bu (⊥ b)", "relative_intensity": 29, "raman_active": false, "kinetic_energy": "O 69%, Ti 31%", "motion": "stretches Ti–O"}, {"frequency_cm-1": 608, "symmetry": "Bu (⊥ b)", "relative_intensity": 23, "raman_active": false, "kinetic_energy": "O 87%", "motion": "stretches Ti–O"}, {"frequency_cm-1": 636, "symmetry": "Au (∥ b)", "relative_intensity": 3, "raman_active": false, "kinetic_energy": "O 96%", "motion": "stretches Ti–O"}, {"frequency_cm-1": 679, "symmetry": "Ag", "relative_intensity": null, "raman_active": true, "kinetic_energy": "O 100%", "motion": "stretches Ti–O"}, {"frequency_cm-1": 694, "symmetry": "Ag", "relative_intensity": null, "raman_active": true, "kinetic_energy": "O 96%", "motion": "stretches Ti–O"}]}, "structure": {"cell": {"a": 11.724, "b": 6.137, "c": 5.12, "beta": 110.07}, "sites": [["Sr", "4i", 0.2758, 0, 0.832], ["Ti", "2a", 0, 0, 0], ["Ti", "4h", 0, 0.2652, 0.5], ["O", "4i", 0.0947, 0, 0.3994], ["O", "4i", 0.3988, 0, 0.5316], ["O", "8j", 0.0961, 0.2176, 0.8861]], "relaxed_in": "r²SCAN", "starting_structure": "a calculated one, made by putting other elements into a structure from the Materials Project or the Crystallography Open Database and relaxing it with the learned potential PET-OMat"}, "ground_state": {"method": "r²SCAN", "program": "dft", "energy_above_hull_meV_per_atom": 46, "magnetic_order": "none"}, "notes_on_the_results": {"notes": ["The second strongest line, at 69 cm⁻¹, is 84% as strong as the strongest, so a small error could make them change places.", "The Born charges, as means over directions and each element's atoms, are 2.68 for Sr, 4.98 for Ti and −2.54 for O. A line's dipole needn't follow from the mean Born charges, since their principal values run from 2.22 to 3.56 for Sr, from 2.49 to 8.24 for Ti and from −3.98 to −1.09 for O."]}, "run_times": {"this_property": ["r²SCAN DFPT Γ-point phonons, permittivity and Born charges with their ground state (13 atoms, 60 k-points, further k-points of its own for the field's response): 26 s on 16 vCPUs (AMD EPYC).", "r²SCAN DFPT Γ-point phonons with their ground state (13 atoms, 216 k-points): 36 s on 16 vCPUs (AMD EPYC).", "Together these used 17 vCPU-minutes."]}}